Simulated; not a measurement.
{"material": "amorphous SiO₂/largely crystalline HfO₂ with an oxide layer of 75% Ge and 25% Y", "family": "dipole layers between amorphous silica and largely crystalline hafnia", "design": {"dopant": "Ge", "codopant": "Y", "share": 25}, "added_cations_1e14_per_cm2": {"Ge": 5.44, "Y": 1.81}, "method": "Learned potentials made this structure. NEP89 quenched the two films, and PET-MAD relaxed them, and then, with every mass set to 25 u, melted the middle of the stack at 5000 K, held it at 3200 K for 4.5 ps, cooled it to 1400 K in 9 ps and then to 100 K, and relaxed it. r²SCAN at 500 eV (PAW, Γ point, dipole correction) then relaxed it for up to 12 steps, towards 0.12 eV/Å. Atoms tagged 0 stayed where the potentials put them, and those tagged 2 moved as one body. The undoped stacks' and crystalline oxides' values were calculated beforehand in the DFT code, with the same PAW files. A threshold shift is the vacuum step of a blank, which is the same stack with a layer of HfO₂, less this stack's.", "check_against_measurements": "This method missed its check: for six elements, differences between mean shifts were 0.32 V off, where 0.25 was allowed and predicting no change gives 0.44. That supports a large change's direction, and not its size. The other quantities are unchecked. No measured shift was compared for Ge. Measured with Y alone, in other stacks: −0.14 V for 0.1 nm of its oxide, and −0.22 V for 0.7 nm (Zheng et al., IEEE Transactions on Electron Devices, 2022).", "limits": "There is no silicon channel, gate metal or fixed charge, and the layer was put at the interface by hand. The potentials have no explicit long-range electrostatics. PET-MAD's energies favour large dipoles more than r²SCAN's do, so it probably exaggerates differences between layers. The slab's free faces can set its gap. The melt's height is fixed by an assumed volume for each oxide, which the added thickness mostly repeats.", "note": "This is one small glass. Its step scatters from glass to glass by 0.6 to 1.2 V, depending on the layer, so only the mean of many is a prediction. A state's shares are as the DFT code divides it among the atoms, and another division would give other shares.", "zero_of_the_shifts": "The blank only adds HfO₂ to HfO₂, which should shift nothing, yet its vacuum step lies 0.26 ± 0.05 V from that of the stack with no layer, for an unknown cause. So the zero of these shifts is unsure by about that much, and those from the blank were mostly more negative than the measured ones. This layer's mean shift is negative from the blank and positive from the stack with no layer, so the calculation doesn't show which way it moves a threshold.", "threshold_shift_of_all_cells_V": {"mean": -0.084, "standard_error": 0.071, "cells": 126, "mean_from_the_stack_with_no_layer": 0.177}, "r2SCAN": {"vacuum_step_hafnia_less_silica_eV": -0.385, "slab_gap_eV": 3.703, "highest_filled_state_shares": {"O": 0.95, "Si": 0.0, "Hf": 0.05, "Ge": 0.0, "Y": 0.0}, "lowest_empty_state_shares": {"O": 0.59, "Si": 0.1, "Hf": 0.01, "Ge": 0.25, "Y": 0.05}, "threshold_shift_V": -0.67, "largest_force_left_eV_per_angstrom": 0.076, "dopants": {"Ge": {"effective_coordination_number": 4.0, "oxygen_bond_angstrom": 1.763, "share_of_its_oxygens_on_Si": 0.39, "share_of_its_oxygens_on_Hf": 0.39}, "Y": {"effective_coordination_number": 4.31, "oxygen_bond_angstrom": 2.174, "share_of_its_oxygens_on_Si": 0.25, "share_of_its_oxygens_on_Hf": 0.25}}, "Si_O_Si_bridges": 43, "oxygens_on_one_Si": 10, "O_O_bonds": 0}, "structure_from_the_learned_potentials": {"cell_angstrom": [10.5, 10.5, 29.0], "elements": "O Si O O O Si Si Si Si O O Si O O Si O O Si O O O Si O O O O O Si Si Si O O O O O Si O Si O Si O O O Si Si O O O Si Si O O Si O Si O O O O O O Si O O Si O O O O O O Si Hf O O Hf O Hf O Hf O O Hf O Hf O O O O O Hf Hf Hf O O Hf O O O Hf O Hf O Hf O O O O Hf Hf Hf Hf O Hf O O O Hf O O O O O Hf O Hf O O O O Hf O O O O Hf O O O O O Hf O O O Ge O O Y O Ge O O O O O Ge O Y O O O O Ge Ge Ge O", "tags": "00010110100001111010110111100011010001011100000110011110100001100101011122221121112222111111222122112222111122111222211221212211111221112122221111111111111111111111111", "positions_angstrom": [[9.705, 2.914, 5.204], [5.353, 4.503, 6.615], [2.316, 9.972, 5.729], [6.105, 3.907, 10.722], [0.91, 6.389, 7.545], [9.891, 7.204, 11.891], [3.841, 2.062, 11.162], [0.956, 6.766, 5.945], [2.436, 7.649, 11.258], [6.154, 0.969, 7.81], [7.594, 1.298, 5.642], [10.492, 2.656, 8.354], [0.578, 3.699, 7.259], [7.528, 8.742, 9.806], [6.842, 4.385, 12.157], [1.969, 7.581, 9.732], [1.356, 10.038, 10.444], [9.18, 1.547, 5.981], [5.265, 9.95, 9.897], [6.654, 5.392, 6.236], [9.91, 3.632, 9.462], [2.037, 10.237, 11.901], [1.204, 1.643, 8.732], [1.173, 9.964, 13.242], [9.225, 8.581, 12.387], [5.08, 1.874, 12.098], [8.331, 4.716, 11.494], [7.882, 5.614, 7.241], [3.874, 9.891, 6.265], [2.011, 6.292, 8.73], [0.998, 7.382, 11.963], [6.55, 6.298, 9.897], [5.508, 2.968, 6.098], [1.88, 5.04, 12.909], [10.183, 0.298, 5.631], [0.75, 9.684, 6.194], [4.953, 0.424, 5.563], [7.863, 7.217, 9.528], [9.308, 1.839, 7.579], [1.902, 4.445, 11.357], [9.603, 0.283, 9.922], [3.171, 3.533, 11.2], [0.666, 5.363, 5.122], [6.073, 1.426, 6.245], [3.725, 6.947, 6.428], [9.153, 5.271, 6.396], [5.13, 4.514, 8.236], [1.768, 5.103, 9.853], [9.337, 3.612, 10.935], [10.303, 4.247, 5.938], [4.221, 5.457, 5.97], [8.538, 2.268, 11.149], [0.597, 0.126, 9.173], [7.269, 0.119, 11.453], [6.305, 4.761, 9.36], [3.804, 10.355, 7.83], [0.299, 3.794, 11.73], [2.442, 7.147, 5.492], [4.506, 8.368, 6.19], [0.769, 9.697, 7.828], [0.193, 8.203, 5.728], [6.449, 9.387, 10.807], [5.948, 8.342, 11.899], [7.91, 7.113, 7.892], [4.909, 0.551, 8.779], [3.098, 9.011, 11.84], [7.689, 4.542, 8.462], [4.185, 1.75, 9.598], [3.37, 6.848, 8.024], [2.648, 1.196, 11.874], [9.234, 6.888, 10.41], [8.77, 0.686, 11.282], [0.935, 6.567, 23.439], [0.926, 2.565, 21.871], [0.935, 5.09, 22.055], [4.433, 1.313, 23.452], [9.617, 3.71, 20.159], [2.665, 10.134, 18.654], [2.684, 5.416, 23.871], [0.957, 2.317, 19.735], [3.128, 4.8, 16.369], [6.328, 8.969, 20.02], [6.182, 3.976, 22.345], [6.185, 0.165, 23.878], [0.931, 1.31, 23.451], [7.931, 10.343, 22.057], [6.117, 4.499, 16.939], [2.65, 8.936, 20.268], [2.701, 1.121, 20.055], [7.289, 7.22, 14.834], [8.614, 7.722, 16.194], [4.422, 2.187, 19.721], [7.933, 6.566, 23.442], [4.429, 7.814, 21.864], [0.933, 10.345, 22.05], [9.77, 4.954, 18.453], [2.682, 2.607, 23.826], [7.928, 2.566, 21.866], [4.396, 0.708, 18.165], [9.806, 10.173, 18.615], [6.185, 7.856, 23.819], [7.932, 1.314, 23.45], [4.434, 10.341, 22.063], [2.683, 3.974, 22.35], [0.911, 3.647, 18.249], [9.696, 6.118, 13.109], [6.522, 8.777, 16.704], [8.51, 3.346, 17.767], [6.182, 9.228, 22.347], [9.682, 9.231, 22.336], [6.07, 10.085, 18.36], [2.59, 4.91, 18.409], [6.225, 1.222, 19.806], [4.433, 6.561, 23.446], [2.676, 7.859, 23.817], [9.675, 2.61, 23.828], [7.928, 7.816, 21.857], [0.946, 7.505, 19.718], [2.675, 3.689, 20.196], [9.684, 5.421, 23.869], [4.432, 5.09, 22.056], [10.002, 3.74, 14.604], [9.683, 7.861, 23.807], [4.387, 7.459, 19.783], [4.429, 2.562, 21.866], [2.681, 9.227, 22.342], [7.974, 0.546, 18.129], [8.663, 8.425, 18.071], [9.717, 6.397, 19.982], [6.185, 6.455, 20.152], [7.986, 7.464, 19.804], [9.684, 0.166, 23.867], [6.183, 5.414, 23.87], [9.696, 8.982, 20.252], [6.039, 5.662, 12.711], [8.005, 2.265, 19.492], [2.678, 0.164, 23.87], [7.77, 5.863, 18.449], [7.932, 5.093, 22.054], [0.935, 7.815, 21.853], [6.18, 2.607, 23.821], [9.681, 3.978, 22.35], [6.231, 3.742, 19.868], [0.996, 8.889, 18.245], [4.018, 3.251, 18.106], [9.98, 9.671, 13.555], [7.143, 3.494, 13.485], [0.979, 0.852, 18.22], [8.074, 4.206, 15.712], [4.645, 7.624, 14.243], [5.02, 7.059, 12.622], [2.649, 6.414, 19.942], [9.675, 1.186, 19.976], [5.016, 2.536, 15.386], [9.363, 0.641, 12.816], [0.94, 6.137, 18.147], [0.222, 4.737, 13.472], [3.622, 6.583, 11.638], [6.064, 1.547, 13.837], [4.267, 8.764, 18.284], [6.243, 10.016, 14.319], [9.668, 9.109, 15.158], [9.279, 5.86, 16.408], [6.028, 8.469, 15.003], [6.156, 5.155, 18.749], [4.517, 3.771, 16.463], [4.538, 5.846, 18.477]]}, "structure_after_r2SCAN": {"cell_angstrom": [10.5, 10.5, 29.0], "elements": "O Si O O O Si Si Si Si O O Si O O Si O O Si O O O Si O O O O O Si Si Si O O O O O Si O Si O Si O O O Si Si O O O Si Si O O Si O Si O O O O O O Si O O Si O O O O O O Si Hf O O Hf O Hf O Hf O O Hf O Hf O O O O O Hf Hf Hf O O Hf O O O Hf O Hf O Hf O O O O Hf Hf Hf Hf O Hf O O O Hf O O O O O Hf O Hf O O O O Hf O O O O Hf O O O O O Hf O O O Ge O O Y O Ge O O O O O Ge O Y O O O O Ge Ge Ge O", "tags": "00010110100001111010110111100011010001011100000110011110100001100101011122221121112222111111222122112222111122111222211221212211111221112122221111111111111111111111111", "positions_angstrom": [[9.705, 2.914, 5.204], [5.353, 4.503, 6.615], [2.316, 9.972, 5.729], [6.134, 3.935, 10.694], [0.91, 6.389, 7.545], [9.959, 7.242, 11.869], [3.948, 2.086, 11.123], [0.956, 6.766, 5.945], [2.496, 7.651, 11.235], [6.154, 0.969, 7.81], [7.594, 1.298, 5.642], [10.492, 2.656, 8.354], [0.578, 3.699, 7.259], [7.538, 8.779, 9.753], [6.913, 4.424, 12.087], [1.959, 7.579, 9.726], [1.438, 10.087, 10.43], [9.18, 1.547, 5.981], [5.286, 9.992, 9.925], [6.654, 5.392, 6.236], [9.934, 3.672, 9.428], [2.158, 10.259, 11.87], [1.204, 1.643, 8.732], [1.302, 10.017, 13.215], [9.333, 8.629, 12.383], [5.245, 1.906, 11.977], [8.382, 4.763, 11.394], [7.882, 5.614, 7.241], [3.874, 9.891, 6.265], [2.011, 6.292, 8.73], [1.069, 7.407, 11.967], [6.568, 6.325, 9.883], [5.508, 2.968, 6.098], [1.987, 5.066, 12.819], [10.183, 0.298, 5.631], [0.75, 9.684, 6.194], [4.953, 0.424, 5.563], [7.885, 7.25, 9.522], [9.308, 1.839, 7.579], [1.955, 4.413, 11.302], [9.642, 0.266, 9.894], [3.246, 3.537, 11.155], [0.666, 5.363, 5.122], [6.073, 1.426, 6.245], [3.725, 6.947, 6.428], [9.153, 5.271, 6.396], [5.13, 4.514, 8.236], [1.806, 5.082, 9.813], [9.391, 3.635, 10.911], [10.303, 4.247, 5.938], [4.221, 5.457, 5.97], [8.576, 2.291, 11.082], [0.632, 0.126, 9.17], [7.349, 0.118, 11.455], [6.312, 4.79, 9.345], [3.804, 10.355, 7.83], [0.368, 3.781, 11.687], [2.442, 7.147, 5.492], [4.506, 8.368, 6.19], [0.769, 9.697, 7.828], [0.193, 8.203, 5.728], [6.495, 9.416, 10.797], [6.038, 8.336, 11.871], [7.91, 7.113, 7.892], [4.909, 0.551, 8.779], [3.182, 9.01, 11.788], [7.689, 4.542, 8.462], [4.199, 1.779, 9.543], [3.37, 6.848, 8.024], [2.804, 1.198, 11.869], [9.269, 6.956, 10.394], [8.828, 0.716, 11.243], [1.236, 7.029, 23.008], [1.227, 3.026, 21.44], [1.236, 5.552, 21.625], [4.734, 1.775, 23.021], [9.915, 4.131, 19.743], [2.947, 10.589, 18.22], [2.985, 5.878, 23.441], [1.241, 2.749, 19.315], [3.344, 5.253, 15.954], [6.587, 9.407, 19.643], [6.483, 4.438, 21.914], [6.486, 0.626, 23.447], [1.232, 1.772, 23.02], [8.232, 10.805, 21.626], [6.308, 4.837, 16.521], [2.943, 9.388, 19.834], [2.985, 1.566, 19.629], [7.429, 7.365, 14.616], [8.707, 7.867, 16.053], [4.698, 2.633, 19.309], [8.234, 7.028, 23.011], [4.73, 8.275, 21.433], [1.234, 10.807, 21.619], [10.076, 5.353, 18.026], [2.982, 3.068, 23.395], [8.229, 3.028, 21.435], [4.709, 1.16, 17.756], [10.089, 10.617, 18.164], [6.486, 8.318, 23.388], [8.233, 1.776, 23.019], [4.735, 10.803, 21.632], [2.984, 4.436, 21.919], [1.192, 4.085, 17.826], [9.767, 6.09, 13.026], [6.752, 8.895, 16.531], [8.724, 3.779, 17.427], [6.483, 9.69, 21.916], [9.983, 9.692, 21.905], [6.349, 10.515, 18.002], [2.858, 5.379, 18.004], [6.501, 1.647, 19.435], [4.734, 7.022, 23.016], [2.977, 8.321, 23.386], [9.976, 3.072, 23.397], [8.229, 8.278, 21.426], [1.209, 7.962, 19.296], [2.957, 4.144, 19.778], [9.985, 5.883, 23.439], [4.733, 5.552, 21.626], [10.178, 3.736, 14.534], [9.984, 8.323, 23.376], [4.669, 7.91, 19.363], [4.73, 3.024, 21.436], [2.982, 9.689, 21.911], [8.219, 0.978, 17.695], [8.929, 8.896, 17.744], [9.955, 6.812, 19.528], [6.491, 6.868, 19.705], [8.263, 7.909, 19.406], [9.985, 0.628, 23.436], [6.484, 5.876, 23.439], [10.021, 9.428, 19.828], [6.089, 5.662, 12.688], [8.274, 2.688, 19.124], [2.979, 0.626, 23.44], [7.984, 6.436, 17.82], [8.233, 5.555, 21.623], [1.236, 8.277, 21.422], [6.481, 3.069, 23.39], [9.982, 4.44, 21.92], [6.524, 4.198, 19.4], [1.285, 9.334, 17.823], [4.215, 3.686, 17.705], [10.107, 9.763, 13.496], [7.305, 3.542, 13.384], [1.264, 1.306, 17.788], [8.244, 4.533, 15.395], [4.722, 7.628, 14.203], [5.079, 7.067, 12.584], [2.932, 6.876, 19.518], [9.958, 1.611, 19.534], [5.024, 2.835, 15.049], [9.498, 0.714, 12.729], [1.208, 6.589, 17.739], [0.369, 4.784, 13.449], [3.705, 6.598, 11.564], [6.162, 1.634, 13.771], [4.532, 9.213, 17.863], [6.105, 10.11, 14.244], [9.737, 9.36, 15.111], [9.641, 6.098, 15.998], [6.107, 8.533, 14.899], [6.423, 5.613, 18.277], [4.681, 4.164, 16.057], [4.81, 6.314, 18.03]]}, "run_times": ["melt and quench of 2 cells with the learned potential PET-MAD, 64 runs (167 atoms): 2,322 to 6,673 s each on 4 vCPUs (AMD EPYC, Intel Xeon).", "r²SCAN relaxation, 127 runs (167 atoms): 107 to 737 s each on 16 vCPUs (AMD EPYC, Intel Xeon).", "HSE06 single point, 4 runs (167 atoms): 471 to 529 s each on 16 vCPUs (AMD EPYC)."]}